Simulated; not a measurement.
{"formula": "Ca8CuAg2", "space_group": "Cm", "property": "plasma frequency and Fermi velocity", "method": {"name": "r²SCAN", "program": "The DFT code and BoltzTraP2 26.3.1", "known_error": "In our tests on 28 metals, its plasma frequencies missed the measured ones by 13% in the median and were mostly too high, most of all in the magnets Fe and FeSn, at 1.7 and 2.6 times the measured."}, "notes": ["BoltzTraP2 interpolated the bands from 1256 irreducible k-points. The sums over the Fermi surface are at 300 K, without spin–orbit coupling. The plasma frequency is Drude's, unscreened. All electrons are taken to have one mean free path λ, which isn't calculated. Correlations that make electrons heavier are left out."], "structure": {"cell": {"a": 8.965, "b": 13.545, "c": 6.512, "beta": 110.7}, "sites": [["Ca", "2a", 0, 0, 0], ["Ca", "2a", 0.2929, 0, 0.6301], ["Ca", "4b", 0.1401, 0.2959, 0.8045], ["Ca", "4b", 0.3556, 0.3718, 0.4064], ["Ca", "4b", 0.4351, 0.1301, 0.1914], ["Cu", "2a", 0.6442, 0, 0.0201], ["Ag", "4b", 0.1541, 0.1871, 0.3257]], "relaxed_in": "r²SCAN", "starting_structure": "a calculated one from the Alexandria database"}, "values": {"plasma_frequency_eV": 2.59, "rms_fermi_velocity_1e5_m_per_s": 3.25, "resistivity_times_mean_free_path_1e-16_ohm_m2": 26.0, "lowest_plasma_frequency_eV": 2.3, "highest_plasma_frequency_eV": 2.75, "resistivity_times_mean_free_path_along_best_axis_1e-16_ohm_m2": 23.9, "resistivity_times_mean_free_path_along_worst_axis_1e-16_ohm_m2": 30.6}, "ground_state": {"method": "r²SCAN", "program": "dft", "energy_above_hull_meV_per_atom": 90, "magnetic_order": "none"}, "notes_on_the_results": {"notes": ["The plasma frequency is 2.75 eV along b, 2.69 at 2° from the normal to the bc plane and 2.30 at 2° from c, with a root mean square of 2.59. On their own k-mesh, these sums have 0.81 states per eV and atom at the Fermi level.", "The resistivity times λ is 23.9 × 10⁻¹⁶ Ω m² at 3° from the normal to the bc plane, 24.5 along b and 30.6 at 3° from c, with a harmonic mean of 26.0."]}, "run_times": {"this_property": ["r²SCAN single point with band energies, 7 runs (11 atoms, 135 k-points): from 28 s (bands at 64 k-points) to 2.5 min (bands at 1,256 k-points) on 16 vCPUs, summing to 8.3 min.", "BoltzTraP2, band interpolation and Boltzmann transport, 4 runs (11 atoms): from 2 s (7 bands, 64 irreducible k-points) to 7 s (8 bands, 1,256 irreducible k-points) on 4 vCPUs (Intel Xeon), summing to 14 s.", "Together these used 2.2 vCPU-hours."]}}